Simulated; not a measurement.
{"formula": "La2TiS5", "space_group": "Pnma", "property": "electric field gradients and quadrupole couplings", "method": {"name": "r²SCAN", "program": "dft", "known_error": "In our tests on 74 crystals, 83 quadrupole couplings of various elements lay typically 10% from the measured ones, and within 25% four times in five, though small ones can be far off."}, "notes": ["The gradients are for atoms at rest. Vzz is the tensor's principal value of largest size. A coupling is the size of eQVzz/h, for the isotope's tabulated quadrupole moment Q (Stone, IAEA, INDC(NDS)-0833, 2021). A site's number counts its element's sites in the structure's order."], "caution": "Some of these results are doubtful; see the notes after them.", "values": {"sites": {"La": {"Vzz_1e21_V_per_m2": -5.03, "asymmetry": 0.86, "Vzz_axis": "at 42° to its shortest bond (to S)", "isotope": "139La", "quadrupole_coupling_size_MHz": 25.0, "highest_NQR_line_MHz": 4.94}, "Ti": {"Vzz_1e21_V_per_m2": 2.98, "asymmetry": 0.66, "isotope": "49Ti", "quadrupole_coupling_size_MHz": 17.8, "highest_NQR_line_MHz": 3.64}, "S1": {"Vzz_1e21_V_per_m2": 3.98, "asymmetry": 0.38, "isotope": "33S", "quadrupole_coupling_size_MHz": 6.67, "highest_NQR_line_MHz": 3.41}, "S2": {"Vzz_1e21_V_per_m2": 1.34, "asymmetry": 0.56, "isotope": "33S", "quadrupole_coupling_size_MHz": 2.25, "highest_NQR_line_MHz": 1.18}, "S3": {"Vzz_1e21_V_per_m2": -2.32, "asymmetry": 0.37, "isotope": "33S", "quadrupole_coupling_size_MHz": 3.89, "highest_NQR_line_MHz": 1.99}, "S4": {"Vzz_1e21_V_per_m2": -2.62, "asymmetry": 0.63, "isotope": "33S", "quadrupole_coupling_size_MHz": 4.4, "highest_NQR_line_MHz": 2.34}}}, "structure": {"cell": {"a": 11.31, "b": 8.161, "c": 7.338}, "sites": [["La", "8d", 0.1696, 0.0017, 0.0733], ["Ti", "4c", 0.0096, 0.25, 0.5744], ["S", "4c", 0.0077, 0.25, 0.933], ["S", "4c", 0.1907, 0.25, 0.3771], ["S", "4c", 0.2988, 0.25, 0.859], ["S", "8d", 0.0633, 0.5304, 0.6775]], "relaxed_in": "r²SCAN", "starting_structure": "a calculated one from the Alexandria database"}, "ground_state": {"method": "r²SCAN", "program": "dft", "energy_above_hull_meV_per_atom": 17, "magnetic_order": "none"}, "notes_on_the_results": {"notes": ["Where the asymmetry is near 1, Vzz's sign and axis say little.", "The remaining notes are on the crystal's structure and ground state.", "At its size, the gap in r²SCAN is typically 20 to 40% too narrow, by our tests, and can be under half the real one."]}, "run_times": {"this_property": ["r²SCAN single point with electric field gradients (32 atoms, 72 k-points): 19 s on 16 vCPUs (AMD EPYC)."]}}